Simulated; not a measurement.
{"formula": "C11H11N3O2S", "space_group": "P-1", "property": "refractive index and optical absorption", "method": {"name": "r²SCAN+rVV10 by independent particles, moved to HSE06's gap, without excitons, local fields, phonons or spin–orbit coupling", "program": "dft", "known_error": "In our tests on three crystals of molecules or rare-gas atoms the refractive index was 6 to 9% too high, partly because their relaxed cells are denser than the measured ones."}, "notes": ["Local fields, which are strong in a molecule or a molecular ion, would lower the index most along its bonds, and can halve the birefringence, though they hardly changed a carbonate's.", "The onsets rest on HSE06's gap, which is too narrow in such crystals, and leave out excitons, which lower a real edge and so take back much of that error, or reverse it. In our two tests, that gap lay 0.3 and 0.4 eV above the measured edge of absorption.", "Coordinates of k are in the reciprocal axes of the conventional cell.", "The remaining notes are on the crystal's structure and ground state.", "In a crystal of molecules, the gap in r²SCAN+rVV10 was typically 35 to 45% narrower than by G₀W₀ in our tests."], "values": {"refractive_index_at_long_wavelengths": 1.76, "electronic_permittivity": 3.11, "refractive_index_at_589_nm": 1.81, "refractive_index_at_589_nm_by_polarisation": {"at 16° from b": 1.73, "at 46° from a": 1.79, "at 44° from c": 1.89}, "birefringence_at_long_wavelengths": 0.15, "birefringence_at_589_nm": 0.163, "abbe_number": 25, "onset_of_direct_absorption_at_1_per_μm_eV": 4.36, "onset_above_band_gap_eV": 0.12, "onset_of_direct_absorption_at_10_per_μm_eV": 4.86, "direct_absorption_at_589_nm_per_μm": 0, "efficiency_of_an_ideal_solar_cell_0.5_μm_thick_by_direct_absorption_percent": 0.0}, "structure": {"cell": {"a": 5.868, "b": 7.742, "c": 11.929, "alpha": 83.46, "beta": 89.91, "gamma": 90.66}, "sites": [["C", "2i", 0.0696, 0.2665, 0.3819], ["C", "2i", 0.0941, 0.419, 0.3102], ["C", "2i", 0.119, 0.7441, 0.5471], ["C", "2i", 0.221, 0.4701, 0.6177], ["C", "2i", 0.2679, 0.1595, 0.9101], ["C", "2i", 0.2961, 0.7185, 0.0491], ["C", "2i", 0.3286, 0.1952, 0.0178], ["C", "2i", 0.3511, 0.7579, 0.1562], ["C", "2i", 0.3864, 0.7026, 0.8452], ["C", "2i", 0.4287, 0.1835, 0.8241], ["C", "2i", 0.4539, 0.7423, 0.9605], ["H", "2i", 0.1875, 0.1603, 0.3812], ["H", "2i", 0.099, 0.1122, 0.8923], ["H", "2i", 0.1261, 0.6701, 0.0333], ["H", "2i", 0.1566, 0.8587, 0.4888], ["H", "2i", 0.2346, 0.4378, 0.2504], ["H", "2i", 0.2163, 0.7514, 0.8236], ["H", "2i", 0.2243, 0.7443, 0.2231], ["H", "2i", 0.2061, 0.1723, 0.0864], ["H", "2i", 0.3808, 0.5618, 0.8417], ["H", "2i", 0.5061, 0.3552, 0.5537], ["H", "2i", 0.5036, 0.7618, 0.7806], ["O", "2i", 0.1293, 0.0741, 0.687], ["O", "2i", 0.4597, 0.9489, 0.3596], ["N", "2i", 0.0502, 0.4488, 0.6916], ["N", "2i", 0.2644, 0.6133, 0.5457], ["N", "2i", 0.3716, 0.3365, 0.612], ["S", "2i", 0.3571, 0.1434, 0.6863]], "relaxed_in": "r²SCAN+rVV10", "starting_structure": "a measured one from the Crystallography Open Database"}, "ground_state": {"method": "r²SCAN+rVV10", "program": "dft", "energy_above_hull_meV_per_atom": 236, "magnetic_order": "none"}, "notes_on_the_results": {"notes": ["Every transition is moved up by 0.88 eV, which makes the least direct gap 4.35 eV, as in HSE06. The band gap in HSE06 is 4.24 eV, and without phonons nothing is absorbed between the two.", "The transition across r²SCAN+rVV10's least direct gap, at the zone-boundary point k = (−0.5, 0.5, 0.5), is weak: its Kane energy 2|p|²/m is 0.11 eV, as a mean over polarisations. The first transition at that point whose mean Kane energy is 1 eV or more lies 0.58 eV higher.", "Some polarisation reaches 1 per μm at 4.35 eV, and at 4.88 eV all of them do, a spread of 0.53 eV. The first polarisation lies at 48° from a and the last at 31° from b, 82° apart.", "Up to 11 eV, the mean ε₂, smoothed by 0.1 eV, has peaks of 5.8 at 5.8 eV, 1.6 at 7.0 eV and 1.4 at 7.7 eV.", "The remaining notes are on the crystal's structure and ground state.", "Its volume ends 7% smaller than in the measured structure from which it began. The calculation leaves out thermal and zero-point expansion."]}, "run_times": {"this_property": ["HSE06 single point with band energies (56 atoms, 12 k-points, bands at 6 k-points): 16 s on 16 vCPUs (AMD EPYC).", "r²SCAN+rVV10 single point with independent-particle optics (56 atoms, 36 k-points, 18-point k-mesh for the optics, 221 bands, k·p interpolation between the k-points): 47 s on 16 vCPUs (Intel Xeon).", "r²SCAN+rVV10 single point with independent-particle optics (56 atoms, 36 k-points, 1 k-point for the optics, 78 empty bands): 17 s on 16 vCPUs (AMD EPYC).", "Together these used 21 vCPU-minutes."]}}